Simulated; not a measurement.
{"formula": "CeAg2Ge2", "space_group": "I4/mmm", "property": "surface energy and work function", "of": {"face": "(0 0 1)", "terminations": ["2 Ag, with Ge at 1.54 Å beneath it as cut", "Ge, with Ce at 1.22 Å beneath it as cut"]}, "method": {"name": "r²SCAN on a slab", "program": "dft"}, "notes": ["The cut breaks 21.5 Ag–Ge (2.65 Å) and 21.5 Ce–Ag (3.50 Å) bonds per nm², for the two new faces together.", "The slab's two sides differ, so its energy and stress are their means, and any pair of numbers is in the order of the terminations.", "The slab is bare and stoichiometric. A learned potential (PET-OMat) chose its cut and starting positions, from which r²SCAN relaxed it, with its middle held.", "The remaining notes are on the crystal's structure and ground state.", "r²SCAN leaves the 4f electron of trivalent Ce at the Fermi level, which can make an insulator a metal. A partly filled 4f shell has several states in r²SCAN, and a calculation can end in one that is up to 0.1 eV per atom above the lowest.", "r²SCAN can give a metal moments that are too large, or that the real one lacks, and can choose the wrong order."], "caution": "Some of these results are doubtful; see the notes after them.", "values": {"mean_surface_energy_J_per_m2": null, "work_function_eV": null}, "structure": {"cell": {"a": 4.308, "c": 11.046}, "sites": [["Ce", "2a", 0, 0, 0], ["Ag", "4d", 0, 0.5, 0.25], ["Ge", "4e", 0, 0, 0.3897]], "relaxed_in": "r²SCAN", "starting_structure": "a measured one from the Crystallography Open Database", "slab": {"atoms": 10, "thickness_A": 11.0, "surface_cell": {"a": 4.31, "b": 4.31, "gamma": 90.0}}}, "ground_state": {"method": "r²SCAN", "program": "dft", "energy_above_hull_meV_per_atom": 0, "magnetic_order": "ferromagnetic", "kind_of_order_is_decided_in_this_method": false}, "notes_on_the_results": {"notes": ["Those differ slightly, which adds to the error of any difference between the runs, and can by itself fail a check.", "The slab, or the cell that it's set against, may not have kept the crystal's state of spins and orbitals. So its figures are unreliable, and none is given as a value.", "The remaining notes are on the crystal's structure and ground state.", "The magnetic order is undecided, since the lowest states are too close to rank with confidence.", "The magnetic order is in doubt, since the runs that ranked the orders may have filled the orbitals differently.", "An earlier run with moments ended about 35 meV per atom below the ground state that is given, in a state of the electrons that the final runs didn't find again. So the crystal's energy is probably too high by about that, and the differences between its magnetic orders are in doubt."], "on_the_method": {"known_error": "None applies, since it gives no value."}}, "run_times": {"this_property": ["The learned potential PET-OMat, first guess at the structure, which DFT may not use (5 atoms): 9 s on 4 vCPUs (AMD EPYC).", "The learned potential PET-OMat, screening and relaxations of candidate slabs, 3 runs (at most 96 atoms): from 19 s (1 face) to 2.3 min (12 faces) on 16 vCPUs, summing to 3.2 min.", "r²SCAN relaxation in a fixed cell, 2 runs (spin-polarised, cell with vacuum): 2.1 min (20 atoms, 45 k-points, 5 steps) and 4.5 min (30 atoms, 30 k-points, 6 steps) on 16 vCPUs (AMD EPYC).", "r²SCAN single point, 5 runs (spin-polarised): from 82 s (5 atoms, 2,184 k-points) to 6.1 min (30 atoms, 63 k-points, cell with vacuum) on 16 vCPUs (AMD EPYC), summing to 15 min.", "r²SCAN relaxation in a fixed cell, 4 runs (spin-polarised, cell with vacuum): from 1.7 min (10 atoms, 81 k-points, 3 steps) to 13 min (15 atoms, 81 k-points, 5 steps) on 16 vCPUs (AMD EPYC), summing to 33 min.", "r²SCAN single point, 3 runs (spin-polarised): from 2.0 min (10 atoms, 169 k-points, cell with vacuum) to 7.5 min (20 atoms, 81 k-points, cell with vacuum) on 16 vCPUs (AMD EPYC), summing to 12 min.", "r²SCAN single point, 4 runs (spin-polarised): from 4.5 min (5 atoms, 2,873 k-points) to 18 min (15 atoms, 169 k-points, cell with vacuum) on 32 vCPUs (AMD EPYC), summing to 46 min.", "r²SCAN single point, with its SCF unconverged, 4 runs (spin-polarised): from 7.3 min (10 atoms, 972 k-points) to 15 min (15 atoms, 169 k-points, cell with vacuum) on 16 vCPUs (AMD EPYC), summing to 38 min.", "Together these used 53 vCPU-hours.", "These runs were for 6 cuts of its faces together."]}}